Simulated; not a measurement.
{"property": "capture of carriers at a defect's level", "host": "α-quartz SiO₂", "formula": "SiO2", "space_group": "P3_221", "defect": "Mg on a site of Si next to an interstitial H", "symbol": "Mg_Si–H_i", "level": "(+1/0)", "method": "Every value is calculated by DFT, and not measured, in our plane-wave PAW DFT code. Each is under its method's name: the screened hybrid HSE06; DD-r²SCAN, which is r²SCAN with a share of 1/ε∞ = 0.417 of unscreened exact exchange; the middle-range hybrid HISS; or plain r²SCAN, whose gap is too narrow. The cell has 144 sites, on r²SCAN's lattice, with one mean-value k-point and smooth cutoffs centred on 510 eV (HSE06 and HISS) and 540 eV (DD-r²SCAN and r²SCAN). Each charge's start came from a search of many sites, shapes and spins in r²SCAN and HSE06, on an earlier build. HSE06 relaxed those starts. To find two states that a downhill path joins, one charge's structure is then given the other charge and relaxed. Each method relaxed both states at those spins, and followed each along the line through the minima, with closed shells kept unpolarised. Lower electronic states were searched for at both minima's structures, and not at the other points. The points take a looser SCF tolerance than the default, which moved a test's energy by under 0.2 meV. Where the carrier leaves its orbital on the defect, the difference of the two curves is extended as a straight line. Levels have Kumagai and Oba's correction (Phys. Rev. B 89, 195205), and count from that method's own band edges. The ions beyond the cell are added, as a second vibration that a point charge displaces, to the relaxation energies, Huang–Rhys factors, light, barriers and cross-sections. Cross-sections follow Alkauskas, Yan and Van de Walle (Phys. Rev. B 90, 075202), on each method's anharmonic curves. All take HSE06's electron–phonon coupling with the bands within 26 meV of the edge, uncorrected for the cell's charge, and a point charge's Sommerfeld factor at HSE06's harmonic mean mass. That analysis is by our own code. There is no spin–orbit coupling, dispersion term, vibrational entropy or narrowing of the gap by vibrations.", "lab_check": {"result": "This kind missed most of the marks that were set before it was compared with measurements. Only its levels passed. The figures are HSE06's, mostly for Si, Ge and GaN, and no gate oxide or silicon nitride was checked.", "levels": "Passed in HSE06 and DD-r²SCAN, and missed in the other two. 55 of 57 were found, and missed by 0.13 eV on average (10% of the gap), and by up to 0.67. DD-r²SCAN's missed by 0.13, HISS's by 0.18 and r²SCAN's by 0.28. Differences within a host missed by 0.14 eV, which is 90% of their mean size, though those over 0.2 eV had the right sign in 93% of pairs. The only three in oxides (Ga₂O₃ and ZnO) were all about 0.4 eV too shallow (34 to 71% of their depth). HSE06's gaps of GaN and AlN are 8% too narrow, and the other hybrids' 5 to 16% too wide. Oxides' gaps may be further off.", "relaxation_energies": "Missed. 20 were too large by 0.17 eV on average (53% of the measured mean), as an offset and not a factor, and the other hybrids' were larger still. In GaN about 0.07 eV of that comes from how the measured ones are defined. Changes within a host were good to 28%, and those over 0.1 eV had the right sign in 96% of pairs. Ten phonon energies were 37% too low, largely as they leave out the ions beyond the cell.", "light": "Missed. All 16 energies were too low, by 0.45 eV on average (17%; DD-r²SCAN's missed by 12% and HISS's by 11%) and by up to 1.3 in ZnO, though changes over 0.2 eV within a host all had the right sign. Ten widths in GaN were within 11% on average, but their order was unreliable.", "cross_sections": "Missed badly. 30 of 44 got a value. The 16 that release under three times their relaxation energy were off by a median factor of 10, and by up to 10⁵. The other 14 were off by a median factor of about 6,000, and by up to 10¹⁰ or more, nearly all too low, as were all 7 at attractive centres.", "barriers": "Missed. The cross-sections' own had a value for only 11, which missed by 0.02 eV on average, or as much as their size. Of the 16 classical barriers on the curves, 8 were under 0.1 eV, and the rest were 0.12 to 2.3 eV. So a high barrier or a small cross-section here doesn't show that the real capture is slow."}, "known_error": "A random sample, of 69 levels of 25 defects, was repeated in HSE06 in a cell about twice as large, at one k-point. In gaps over 2 eV the levels moved by 0.3% of the gap on average, the relaxation energies by 1.5% of their mean and the barriers by 5% of theirs. In narrower gaps those were 1.3%, 7% and 27%, the last mostly in a few cases. Cross-sections typically moved under twofold, but at worst by over 10⁵ (in Ge). By the later, fuller set of those repeats, about one in nine distances between the minima, and one in seven Huang–Rhys factors, moved by 10% or more. Searching 26 crossings in all coordinates changed their barriers by about 20% of their mean, and lowered 5 by over 0.1 eV. In a small cell, VASP's HSE06 repeated 172 sums of the two relaxation energies to 0.3% of their mean in the wider gaps, and to 0.5% in the narrower. In one more it ended in another electronic state, and was 55% higher. A barrier that rests on an extended curve is rough. Searching 61 defects again, with three times the random moves, found a lower state at 7 of their 183 stable charges (4%).", "definitions": "Q is the mass-weighted distance along the straight line from the higher charge's minimum (x = 0) to the lower's (x = 1). A charge's relaxation energy is its energy at the other's structure above its own minimum. Its phonon energy is from the cell's curvature along Q about that minimum, and its Huang–Rhys factor counts the phonons in its relaxation. A barrier on the curves is the least classical energy at which the two states meet, with the carrier at its band's edge. Tunnelling or a crossing off the line can make a real activation energy far lower, and a repulsive centre's field adds to it. Marcus's is (released − λ)²/4λ, for the mean relaxation energy λ, where the two are within twofold. A capture is inverted if it releases more than the final charge's relaxation energy. Light's energies are vertical ones, between the level and that band's edge. They're given where they lie in the gap and both charges keep the carrier on the defect, and don't show that it glows. A width is at half height, for a Gaussian. It takes one vibration along the line for all those in the cell, and so is narrower than they would give wherever soft and stiff ones both take part. A cross-section is for direct capture by many phonons alone, into one final structure, and is the coefficient over √(3kT/m), with the density-of-states mass. It leaves out capture through excited or hydrogen-like states, other vibrations, Auger capture and light, so a real one can be far larger. The carrier is taken to be in its band, though many oxides trap holes by themselves. A host's atom between the sites, with an empty site beside it, has sometimes just swung aside by about 1 Å, with its bonds whole. A small v is a vacancy.", "notes_with_values_in_HSE06_unless_they_name_another_method": ["Some of these results are doubtful; see the notes after them."], "band_gap_eV": {"HSE06": 7.82, "DD-r²SCAN": 10.58, "HISS": 8.97, "r²SCAN": 6.61}, "level_above_valence_band_eV": {"HSE06": 1.43, "DD-r²SCAN": 2.77, "HISS": 2.12, "r²SCAN": 0.2}, "distance_between_the_minima_u½Å": {"HSE06": 10.73, "DD-r²SCAN": 11.75, "HISS": 11.36, "r²SCAN": 11.87}, "longest_move_of_an_atom_Å": {"HSE06": 1.31, "DD-r²SCAN": 1.23, "HISS": 1.24, "r²SCAN": 1.41}, "part_of_each_relaxation_energy_from_ions_beyond_the_cell_eV": 0.33, "states": [{"charge": 1, "net_spin_μB": 0, "structure_in_HSE06": "One Mg lies between the sites, with 5 O at 1.81 to 2.43 Å. One H lies between the sites, with 1 O at 0.98 Å. A 4-fold site of Si is empty, 1.61 Å from the Mg and 1.37 Å from the H. Those two atoms are 2.42 Å apart. Of the host's other atoms, these have drawn together: O–O from 2.65 to 1.45 Å.", "relaxation_energy_eV": {"HSE06": 2.4, "DD-r²SCAN": 3.88, "HISS": 3.58, "r²SCAN": 0.99}, "phonon_energy_meV": {"HSE06": 43, "DD-r²SCAN": 47, "HISS": 47, "r²SCAN": 43}, "Huang_Rhys_factor": {"HSE06": 50.0, "DD-r²SCAN": 78.0, "HISS": 72.0, "r²SCAN": 18.0}}, {"charge": 0, "net_spin_μB": 1, "structure_in_HSE06": "One Mg lies 0.33 Å from a 4-fold site of Si, with 4 O at 1.80 to 1.99 Å. One H lies between the sites, with 1 O at 0.97 Å. Those two atoms are 2.50 Å apart.", "relaxation_energy_eV": {"HSE06": 5.08, "DD-r²SCAN": 5.77, "HISS": 5.57, "r²SCAN": 4.88}, "phonon_energy_meV": {"HSE06": 28, "DD-r²SCAN": 25, "HISS": 25, "r²SCAN": 28}, "Huang_Rhys_factor": {"HSE06": 170.0, "DD-r²SCAN": 220.0, "HISS": 210.0, "r²SCAN": 170.0}}], "electron_capture": {"reaction": "Mg_Si–H_i(+1) + e⁻ → Mg_Si–H_i(0)", "centre": "attractive", "energy_released_eV": {"HSE06": 6.39, "DD-r²SCAN": 7.81, "HISS": 6.85, "r²SCAN": 6.41}, "barrier_rests_on_an_extended_curve_in": "HSE06, DD-r²SCAN, HISS and r²SCAN", "Marcus's_barrier_eV": {"DD-r²SCAN": 0.46, "HISS": 0.28}, "emitted_light_eV": {"HSE06": 1.32, "DD-r²SCAN": 2.04, "HISS": 1.28, "r²SCAN": 1.53}, "its_width_at_0_K_eV": {"HSE06": 0.87, "DD-r²SCAN": 0.97, "HISS": 0.94, "r²SCAN": 0.9}, "doubts_on_the_cross_section": "In HSE06, DD-r²SCAN, HISS and r²SCAN the curves cross close to the minimum at which the coupling was taken, where a coupling that is linear in the move vanishes, so the cross-section may be off tenfold or more, mostly by being too small. An attractive centre often captures much faster through its hydrogen-like states.", "direct_multiphonon_cross_section_at_300_K_cm²": {"HSE06": 9e-16, "DD-r²SCAN": 2.8e-17, "HISS": 1.4e-15, "r²SCAN": 3.7e-16}, "its_range_among_the_hybrids_in_decades": 1.7, "in_HSE06": {"coupling_eV_per_u½Å": 0.082, "coupling_taken_at": "Mg_Si–H_i(+1)", "Sommerfeld_factor_at_300_K": 25.0, "coefficient_at_300_K_cm³_per_s": 1.5e-08, "cross_section_cm²": {"150 K": 7.2e-16, "450 K": 1.4e-15}, "its_activation_energy_near_300_K_eV": 0.02}}, "hole_capture": {"reaction": "Mg_Si–H_i(0) + h⁺ → Mg_Si–H_i(+1)", "centre": "neutral", "energy_released_eV": {"HSE06": 1.43, "DD-r²SCAN": 2.77, "HISS": 2.12, "r²SCAN": 0.2}, "barrier_rests_on_an_extended_curve_in": "r²SCAN", "barrier_on_the_curves_eV": {"r²SCAN": "1.1 to 1.7, by where the extension begins"}, "Marcus's_barrier_eV": {"DD-r²SCAN": 0.22, "HISS": 0.33}, "absorbed_light_that_frees_the_carrier_eV": {"HSE06": 6.5, "DD-r²SCAN": 8.54, "HISS": 7.7, "r²SCAN": 5.07}, "no_cross_section": "No usable electron–phonon coupling was obtained."}, "agreement_between_methods": {"the_level_lies": {"in the gap's lower half": "HSE06, DD-r²SCAN, HISS and r²SCAN"}, "the_lower_barrier_on_the_curves_is": {"the electron's": "HSE06, DD-r²SCAN and HISS"}, "the_electron's_capture_is": {"inverted": "HSE06, DD-r²SCAN, HISS and r²SCAN"}, "the_hole's_capture_is": {"not inverted": "HSE06, DD-r²SCAN, HISS and r²SCAN"}, "range_of_λ_among_the_hybrids_as_percent_of_its_mean": 25}, "atoms_in_HSE06": {"orbital_that_takes_the_carrier": "By Löwdin's projections at x = 0.5 and one k-point, which can make like atoms differ, it has 47% on O2 (mostly p) and 35% on O3 (mostly p), and 2% on the half of the atoms that is furthest from the defect.", "bonds_and_near_distances_that_change_most_Å_from_+1_to_0": ["O6–Mg1 2.432 → 3.827", "O5–Mg1 2.129 → 3.330", "O3–O2 1.452 → 2.589", "O2–Mg1 2.799 → 1.897", "O3–Mg1 2.101 → 1.863", "Si2–O3 1.731 → 1.610"], "columns": "atom | place at x = 0, in Å from the defect's middle | move to x = 1, in Å | moments at x = 0 and 1, in μB | Bader charges likewise", "nearest_atoms": ["Mg1 | -1.22 0.25 -0.34 | 1.00 -0.28 0.81 | 0.00 0.01 | 1.77 1.76", "H1 | 1.18 -0.04 -0.20 | 0.89 -0.10 -0.33 | 0.00 0.00 | 0.66 0.65", "O1 | 0.76 0.46 -0.93 | 0.52 -0.08 0.16 | 0.00 0.00 | -1.50 -1.50", "O2 | 0.72 -1.30 0.95 | 0.19 0.26 0.66 | 0.00 0.49 | -0.78 -1.24", "O3 | -0.55 -1.63 0.32 | -0.46 -0.02 -0.34 | 0.00 0.40 | -0.91 -1.32", "O4 | -1.04 1.13 1.24 | -0.08 0.29 -0.18 | 0.00 0.00 | -1.66 -1.66", "O5 | -1.89 1.61 -1.83 | -0.06 -0.03 -0.04 | 0.00 0.00 | -1.69 -1.68", "O6 | -3.64 0.45 -0.45 | -0.24 -0.03 -0.13 | 0.00 0.00 | -1.69 -1.68", "Si1 | 1.31 -2.40 2.14 | 0.14 0.04 0.22 | 0.00 0.02 | 3.33 3.34", "Si2 | -0.75 -2.66 -1.05 | -0.22 -0.02 -0.20 | 0.00 0.02 | 3.32 3.33"]}, "curves_in_HSE06": {"columns": "x | Q in u½Å | the cell's energy in eV above its own minimum, of Mg_Si–H_i(+1) | of Mg_Si–H_i(0). Brackets mark a point that the curve leaves out, as one charge's electrons are changing their state there or before it, and a dash one that wasn't obtained.", "points": ["-0.27 | -2.88 | 2.641 | –", "-0.21 | -2.23 | 1.436 | –", "-0.14 | -1.55 | 0.631 | (6.637)", "-0.09 | -0.92 | 0.202 | (5.994)", "0.00 | 0.00 | 0.000 | 4.743", "0.10 | 1.07 | 0.207 | 3.402", "0.20 | 2.15 | 0.703 | 2.495", "0.30 | 3.22 | 1.327 | 1.948", "0.40 | 4.29 | 1.930 | 1.613", "0.50 | 5.36 | 2.372 | 1.350", "0.60 | 6.44 | 2.566 | 1.064", "0.70 | 7.51 | 2.531 | 0.727", "0.80 | 8.58 | 2.354 | 0.380", "0.90 | 9.65 | 2.157 | 0.108", "1.00 | 10.73 | 2.065 | 0.000", "1.12 | 11.98 | 2.221 | 0.174", "1.22 | 13.03 | (2.644) | 0.614", "1.32 | 14.16 | (3.445) | 1.410", "1.43 | 15.32 | (4.712) | 2.635"]}, "host_crystal": {"primitive_cell_Å": ["4.9192 0.0000 0.0000", "-2.4596 4.2602 0.0000", "0.0000 0.0000 5.4160"], "supercell_matrix": [[-2, 1, 0], [-2, -3, 0], [2, 1, 2]], "nearest_image_Å": 13, "means_over_directions_in_r²SCAN": {"optical_permittivity": 2.4, "static_permittivity": 4.5, "mean_longitudinal_optical_phonon_meV": 124}, "masses_of_one_band_and_valley_in_HSE06": {"electron": {"density_of_states": 0.49, "harmonic_mean": 0.49}, "hole": {"density_of_states": 4.2, "harmonic_mean": 3.0}}}, "notes_on_the_results": {"notes_with_values_in_HSE06_unless_they_name_another_method": ["This Mg_Si–H_i(+1) lies 0.15 eV above the lowest that was found at that charge, and so is metastable. The level between the two charges' lowest states is at 1.58 eV from the valence band's edge.", "In Mg_Si–H_i(+1), Mg has left its site.", "At the other charge's structure Mg_Si–H_i(+1) has a lower electronic state than the one whose values are given: by 0.91 eV in HSE06 (net spin 2 μB), 2.32 eV in DD-r²SCAN (net spin 2 μB), 1.63 eV in HISS (net spin 2 μB) and 0.39 eV in r²SCAN (net spin 2 μB).", "In HSE06, HISS and r²SCAN a curve has a hump between the minima, so the straight line is a poor path, and its barriers, phonon energies and cross-sections may be far off.", "In DD-r²SCAN an atom moves by over 0.6 Å, so one straight vibration describes the change only roughly.", "In r²SCAN the relaxation energy of Mg_Si–H_i(+1) is from a calculated point that the curves leave out, where the carrier has partly spread. The extended curve passes above it, at 1.44 eV, since the spreading lowers that point and the extension can overshoot.", "A level that involves a strongly relaxed state can depend on the cell. "]}, "run_times": ["HSE06 relaxation and search for lower electronic states in our DFT code, 4 runs (145 atoms): 26 to 41 s each on one H200.", "HSE06 in our DFT code: both charges' relaxations, the points of both curves, and the searches for lower electronic states (145 atoms): 223 s on one H200.", "HSE06 relaxation of the perfect supercell, and band edges in the primitive cell, in our DFT code (144 atoms): 15 s on one H200.", "HSE06 electron–phonon couplings with the band edges in our DFT code (145 atoms): 56 s on one H200.", "DD-r²SCAN in our DFT code: both charges' relaxations, the points of both curves, and the searches for lower electronic states (145 atoms): 342 s on one H200.", "DD-r²SCAN relaxation of the perfect supercell, and band edges in the primitive cell, in our DFT code (144 atoms): 14 s on one H200.", "HISS in our DFT code: both charges' relaxations, the points of both curves, and the searches for lower electronic states (145 atoms): 350 s on one H200.", "HISS relaxation of the perfect supercell, and band edges in the primitive cell, in our DFT code (144 atoms): 24 s on one H200.", "r²SCAN in our DFT code: both charges' relaxations, the points of both curves, and the searches for lower electronic states (145 atoms): 490 s on 32 vCPUs (AMD EPYC).", "r²SCAN relaxation of the perfect supercell, and band edges in the primitive cell, in our DFT code (144 atoms): 10 s on 32 vCPUs (AMD EPYC)."]}